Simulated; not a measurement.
{"formula": "Y4W2Si3C3", "space_group": "C2/c", "property": "band gap", "method": {"name": "HSE06, without phonons or spin–orbit coupling", "program": "dft", "known_error": "In our tests HSE06 closed several narrow gaps, of up to 0.3 eV, and an optical one of 0.75 eV. A zero can also be false where the real crystal has a lower symmetry."}, "values": {"band_gap_eV": 0.0, "band_gap_with_spin_orbit_eV": null}, "structure": {"cell": {"a": 10.14, "b": 5.932, "c": 13.765, "beta": 104.59}, "sites": [["Y", "8f", 0.1186, 0.0736, 0.1063], ["Y", "8f", 0.2086, 0.0906, 0.3934], ["W", "8f", 0.0644, 0.41, 0.9232], ["Si", "4e", 0, 0.819, 0.25], ["Si", "8f", 0.1196, 0.4686, 0.2477], ["C", "4c", 0.25, 0.25, 0], ["C", "8f", 0.0744, 0.277, 0.4999]], "relaxed_in": "r²SCAN", "starting_structure": "a calculated one from the Open Quantum Materials Database"}, "ground_state": {"method": "r²SCAN", "program": "dft", "energy_above_hull_meV_per_atom": 66, "band_gap_eV": 0.0, "band_gap_with_spin_orbit_eV": 0.0, "magnetic_order": "none"}, "notes_on_the_results": {"notes": ["HSE06 with spin–orbit coupling wasn't run, since so plain a metal would have no gap with it either."]}, "run_times": {"this_property": ["HSE06 single point with band energies (24 atoms, 36 k-points, bands at 12 k-points): 78 s on 16 vCPUs (Intel Xeon)."]}}